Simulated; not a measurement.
{"formula": "Li15Si4", "space_group": "I-43d", "property": "Bader charges", "method": {"name": "r²SCAN, with Bader's analysis of the density", "program": "our DFT code", "known_error": "In our tests on over 100 crystals, our DFT code's and VASP's mean charges of an element differed by 0.01 e in the median, and by about 0.3 e at most, in perchlorates, where our DFT code's match a calculation with all the electrons."}, "notes": ["A Bader charge is not an oxidation state: in a salt it's usually smaller, and in an alloy it also counts how the atoms share the space.", "Our own script averages the atoms' charges, and gives any maximum of the density on a bond between two like atoms of a non-metal or metalloid to those atoms.", "Electrons between the atoms, as in an electride, count as an atom's unless the density has a maximum there."], "values": {"mean_charges_e": {"Li": 0.84, "Si": -3.16}, "mean_basin_volumes_Å3": {"Li": 4.0, "Si": 59.9}}, "structure": {"cell": {"a": 10.622}, "sites": [["Li", "12a", 0.375, 0, 0.25], ["Li", "48e", 0.0367, 0.3761, 0.1529], ["Si", "16c", 0.2082, 0.2082, 0.2082]], "relaxed_in": "r²SCAN", "starting_structure": "a measured one from the Crystallography Open Database"}, "ground_state": {"method": "r²SCAN", "program": "our DFT code", "energy_above_hull_meV_per_atom": 1, "magnetic_order": "none"}, "run_times": {"this_property": ["Our DFT code, r²SCAN single point with Bader charges (38 atoms, 6×6×6 k-mesh): 17 s on 16 vCPUs (AMD EPYC)."]}}